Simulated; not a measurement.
{"formula": "ZrVB3", "space_group": "Cmcm", "property": "orbital make-up of the electronic states", "method": {"name": "r²SCAN, with Löwdin's projections of the states", "program": "our DFT code", "known_error": "In our tests on 61 crystals, our DFT code and VASP agreed within 0.05 eV on a centre and 1 point on a share nine times in ten, but another choice of orbitals often changes a share by 10 to 60% of itself, and typically moves a centre by 0.1 eV, or by 0.3 for an early metal's d and 0.7 for a metal's p."}, "notes": ["Our DFT code projects the states on free atoms' orbitals, made orthogonal by Löwdin's method, and our own script averages over energy, so counts and shares are approximate.", "A shell's centre is the mean energy of the middle 80% of its filled states, over all its element's atoms, and its marks are the means around their 10% and 90% points. Its count includes its share of the bonds, so a formally empty shell has one too.", "Energies are from the Fermi level, and states are counted down to −17 eV. A shell may have gaps between its marks, so its centre is a mean and needn't be a level. Weight in a distant band can pull a mark far out, and the centre too.", "Densities of states are of both spins, and are converged to about 5%, except beside narrow peaks and in dips. Those at the Fermi level are averaged over about 0.1 eV, so beside a steep edge they take in its tail.", "The rest of the states lies in shells that aren't named, such as most elements' outer s, or in no orbital, as between the atoms. Most metals' empty p shells aren't projected on, so their neighbours' counts and shares take in part of that weight."], "structure": {"cell": {"a": 3.337, "b": 19.032, "c": 3.102}, "sites": [["Zr", "4c", 0, 0.0737, 0.25], ["V", "4c", 0, 0.793, 0.25], ["B", "4c", 0, 0.3766, 0.25], ["B", "4c", 0, 0.476, 0.25], ["B", "4c", 0, 0.6731, 0.25]], "relaxed_in": "r²SCAN", "starting_structure": "a calculated one from the Alexandria database"}, "values": {"filled_shells": {"Zr 4d": {"electrons_per_atom": 3.0, "centre_eV": -3.79, "lower_mark_eV": -9.4, "upper_mark_eV": -1.1}, "V 3d": {"electrons_per_atom": 3.8, "centre_eV": -2.19, "lower_mark_eV": -5.2, "upper_mark_eV": -0.6}, "B 2p": {"electrons_per_atom": 2.5, "centre_eV": -4.47, "lower_mark_eV": -8.9, "upper_mark_eV": -2.2}}, "states_at_the_fermi_level_per_eV_per_atom": 0.2, "mean_states_per_eV_per_atom_in_ranges_from_the_fermi_level": {"−1.5 to 0 eV": 0.28, "−0.3 to 0 eV": 0.17, "0 to 0.3 eV": 0.27, "0 to 1.5 eV": 0.45}, "shares_at_the_fermi_level_percent": {"V 3d": 63, "Zr 4d": 20, "B 2p": 14, "the rest": 2}, "states_at_the_fermi_level_per_eV_per_atom_of_its_element": {"Zr 4d": 0.2, "V 3d": 0.64, "B 2p": 0.046}}, "ground_state": {"method": "r²SCAN", "program": "our DFT code", "energy_above_hull_meV_per_atom": 119, "magnetic_order": "none"}, "notes_on_the_results": {"notes": ["Within 1.5 eV of the Fermi level the density of states, per eV and atom and averaged over about 0.1 eV, is highest (0.81) at +1.25 eV. Within 1.5 eV of the Fermi level it is lowest (0.16) at −0.20 eV."]}, "run_times": {"this_property": ["Our DFT code, r²SCAN single point with density of states (10 atoms, 11×11×11 k-mesh, 8,400-point k-mesh for the density of states): 64 s on 16 vCPUs (Intel Xeon)."]}}